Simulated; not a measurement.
{"formula": "Ca2Rh", "space_group": "C2/m", "property": "electric field gradients and quadrupole couplings", "method": {"name": "r²SCAN", "program": "dft", "known_error": "In our tests on 74 crystals, 83 quadrupole couplings of various elements lay typically 10% from the measured ones, and within 25% four times in five, though small ones can be far off."}, "notes": ["The gradients are for atoms at rest. Vzz is the tensor's principal value of largest size. A coupling is the size of eQVzz/h, for the isotope's tabulated quadrupole moment Q (Stone, IAEA, INDC(NDS)-0833, 2021). A site's number counts its element's sites in the structure's order."], "caution": "Some of these results are doubtful; see the notes after them.", "structure": {"cell": {"a": 11.168, "b": 4.238, "c": 8.107, "beta": 123.29}, "sites": [["Ca", "4i", 0.0841, 0, 0.3748], ["Ca", "4i", 0.3103, 0, 0.9045], ["Rh", "4i", 0.3712, 0, 0.3352]], "relaxed_in": "r²SCAN", "starting_structure": "a calculated one from the Alexandria database"}, "values": {"sites": {"Ca1": {"Vzz_1e21_V_per_m2": 1.74, "asymmetry": 0.06, "Vzz_axis": "at 53° to its shortest bond (to Rh)", "isotope": "43Ca", "quadrupole_coupling_size_MHz": 1.72, "highest_NQR_line_MHz": 0.368}, "Ca2": {"Vzz_1e21_V_per_m2": 3.04, "asymmetry": 0.04, "Vzz_axis": "along a", "isotope": "43Ca", "quadrupole_coupling_size_MHz": 3.0, "highest_NQR_line_MHz": 0.642}, "Rh": {"Vzz_1e21_V_per_m2": 2.8, "asymmetry": 0.22}}}, "ground_state": {"method": "r²SCAN", "program": "dft", "energy_above_hull_meV_per_atom": 35, "magnetic_order": "none"}, "notes_on_the_results": {"notes": ["At Rh, a coarser mesh of k-points may change the gradient by up to a quarter, or by 0.04 × 10²¹ V/m² where it is small.", "The remaining notes are on the crystal's structure and ground state.", "Another structure of this formula, one from Alexandria in space group I4/mcm, lies 18 meV per atom below the crystal."]}, "run_times": {"this_property": ["r²SCAN single point with electric field gradients, 2 runs (6 atoms): 9 s (1,176 k-points) and 12 s (2,700 k-points) on 16 vCPUs (AMD EPYC)."]}}